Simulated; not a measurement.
{"formula": "NiPtSe4", "space_group": "P2/m", "property": "magnetic ground state among collinear orders", "method": {"name": "r²SCAN+rVV10", "program": "dft", "known_error": "On metals of V to Ni other than oxides and halides in our tests, it told rightly whether a magnet has a net moment or is an antiferromagnet in 82 of 96, made strong magnets' net moments 14% too large on average, and gave moments to 13 of 22 that have no magnetic order. Its competing phases and elements may have used any of our builds. Put on one zero, their energies agreed within 0.13 meV per atom in nine of ten, but about one magnetic run in fifty ended in another state."}, "notes": ["The moments are spins alone, and a site's is that within a sphere whose radius is about 0.4 of its atom's shortest bond.", "The values with spin–orbit coupling rest on a further run, with no atom moved and the spins started along c. All the others leave it out.", "The polarisation is averaged over about 0.1 eV.", "Moments that are too large can reverse the polarisation's sign, as they do in iron.", "In our tests, without rVV10, r²SCAN made most magnetic metals' net moments too large, a few by over half. A weak moment can be several times too large, and even a large one may not be real."], "caution": "Some of these results are doubtful; see the notes after them.", "structure": {"cell": {"a": 5.066, "b": 3.649, "c": 6.319, "beta": 90.2}, "sites": [["Ni", "1a", 0, 0, 0], ["Pt", "1f", 0, 0.5, 0.5], ["Se", "2m", 0.2576, 0, 0.6758], ["Se", "2n", 0.2402, 0.5, 0.1562]], "relaxed_in": "r²SCAN+rVV10", "starting_structure": "a calculated one from the Alexandria database"}, "values": {"magnetic_order": "ferromagnetic", "kind_of_order_is_decided_in_this_method": false, "net_moment_μB_per_formula_unit": 0.23, "magnetisation_T": 0.023, "site_moments_μB": {"Ni": 0.26}, "spin_polarisation_at_fermi_level_percent": 45, "with_spin_orbit": {"sizes_of_spin_moments_μB": {"Ni": 0.26}, "net_spin_moment_μB_per_formula_unit": 0.23}, "without_it_on_the_same_k_points": {"sizes_of_spin_moments_μB": {"Ni": 0.26}, "net_spin_moment_μB_per_formula_unit": 0.23}, "list_of_orders": [{"order": "spins opposed in none of the Ni–Ni pairs at 3.64 Å and all at 5.08 Å", "energy_meV_per_magnetic_atom": -0.2}, {"order": "parallel spins", "energy_meV_per_magnetic_atom": 0}, {"order": "spins opposed in all of the Ni–Ni pairs at 3.64 Å and none at 5.08 Å", "energy_meV_per_magnetic_atom": 1.7}]}, "ground_state": {"method": "r²SCAN+rVV10", "program": "dft", "energy_above_hull_meV_per_atom": 19}, "notes_on_the_results": {"notes": ["By their coarse meshes of k-points, the list's energies can be several meV off.", "The magnetic order is undecided, since the lowest states are too close to rank with confidence. The values are for one of them. DFT often gives a metal weak moments that the real one lacks, so this one's may not be real.", "This is the lowest state found from ten collinear starts. The list's distances and energies, per Ni, are from rougher runs with fewer k-points, on the structure relaxed from parallel spins. With the two compared states relaxed and with the full k-points, the best other state lies 2.3 meV per Ni higher."]}}